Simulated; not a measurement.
{"formula": "Rh2TaIn", "space_group": "P4/mmm", "property": "orbital make-up of the electronic states", "method": {"name": "r²SCAN, with Löwdin's projections of the states", "program": "our DFT code", "known_error": "In our tests on 61 crystals, our DFT code and VASP agreed within 0.05 eV on a centre and 1 point on a share nine times in ten, but another choice of orbitals often changes a share by 10 to 60% of itself, and typically moves a centre by 0.1 eV, or by 0.3 for an early metal's d and 0.7 for a metal's p."}, "notes": ["Our DFT code projects the states on free atoms' orbitals, made orthogonal by Löwdin's method, and our own script averages over energy, so counts and shares are approximate.", "A shell's centre is the mean energy of the middle 80% of its filled states, over all its element's atoms, and its marks are the means around their 10% and 90% points. Its count includes its share of the bonds, so a formally empty shell has one too.", "Energies are from the Fermi level, and states are counted down to −12 eV, or −17 for Ta 5d, In 5s and In 5p. A shell may have gaps between its marks, so its centre is a mean and needn't be a level. Weight in a distant band can pull a mark far out, and the centre too.", "Densities of states are of both spins, and are converged to about 5%, except beside narrow peaks and in dips. Those at the Fermi level are averaged over about 0.1 eV, so beside a steep edge they take in its tail.", "The rest of the states lies in shells that aren't named, such as most elements' outer s, or in no orbital, as between the atoms. Most metals' empty p shells aren't projected on, so their neighbours' counts and shares take in part of that weight.", "These states are calculated without spin–orbit coupling, which would split In 5p and Ta 5d."], "values": {"filled_shells": {"Rh 4d": {"electrons_per_atom": 8.3, "centre_eV": -2.94, "lower_mark_eV": -4.8, "upper_mark_eV": -1.3}, "Ta 5d": {"electrons_per_atom": 3.7, "centre_eV": -2.93, "lower_mark_eV": -5.1, "upper_mark_eV": -0.3}, "In 5s": {"electrons_per_atom": 1.0, "centre_eV": -6.86, "lower_mark_eV": -9.6, "upper_mark_eV": -2.6}, "In 5p": {"electrons_per_atom": 2.2, "centre_eV": -4.1, "lower_mark_eV": -7.9, "upper_mark_eV": -1.0}}, "states_at_the_fermi_level_per_eV_per_atom": 0.56, "mean_states_per_eV_per_atom_in_ranges_from_the_fermi_level": {"−1.5 to 0 eV": 0.61, "−0.3 to 0 eV": 0.64, "0 to 0.3 eV": 0.48, "0 to 1.5 eV": 0.6}, "shares_at_the_fermi_level_percent": {"Ta 5d": 52, "Rh 4d": 37, "In 5p": 4, "In 5s": 1, "the rest": 5}, "states_at_the_fermi_level_per_eV_per_atom_of_its_element": {"Rh 4d": 0.42, "Ta 5d": 1.17, "In 5s": 0.018, "In 5p": 0.1}}, "structure": {"cell": {"a": 2.956, "c": 7.366}, "sites": [["Rh", "2g", 0, 0, 0.2412], ["Ta", "1c", 0.5, 0.5, 0], ["In", "1d", 0.5, 0.5, 0.5]], "relaxed_in": "r²SCAN", "starting_structure": "a calculated one from the Alexandria database"}, "ground_state": {"method": "r²SCAN", "program": "our DFT code", "energy_above_hull_meV_per_atom": 1, "magnetic_order": "none"}, "notes_on_the_results": {"notes": ["Within 1.5 eV of the Fermi level the density of states, per eV and atom and averaged over about 0.1 eV, is highest (0.96) at the lower end of that range. Within 1.5 eV of the Fermi level it is lowest (0.47) at +0.20 eV."]}, "run_times": {"this_property": ["Our DFT code, r²SCAN single point with density of states (4 atoms, 720 k-points, 4,356-point k-mesh for the density of states): 22 s on 4 vCPUs (AMD EPYC)."]}}